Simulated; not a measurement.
{"material": "amorphous Ga₀.₇Ti₀.₃O₁.₆₅ on GaN", "family": "amorphous insulators on GaN and silicon carbide", "design": {"channel": "GaN", "host": "Ga", "guest": "Ti", "share": 0.3, "nitrogen": 0}, "what": "one periodic stack of amorphous Ga₀.₇Ti₀.₃O₁.₆₅ and GaN(0001), with two interfaces", "formula": "Ga152Ti14H18N120O85", "method": "Quenched from the melt with the learned potential PET-MAD, and partly relaxed in r²SCAN with the channel's inner planes held. The barriers use this stack's line-up, HSE06 edges for the channel, and dielectric-dependent PBE0 edges for the vibrating glass. The channel is two mirrored halves, whose backs are capped with hydrogen and face each other across a gap.", "check_against_measurements": {"summary": "Barriers for holes were compared with 18 photoemission values from three groups, mostly of simple oxides on GaN. A change of insulator within one group's values was 0.63 eV off, against 1.03 eV for predicting no change, but among the metal oxides alone it was hardly better than predicting no change. Barriers for electrons failed the same check (1.6 eV off, no better than no change), and oxynitrides, the interface's own dipole and the other properties are unchecked.", "properties": {"barrier for holes": {"bar": "missed, with an error in a change of 0.63 eV, where 0.5 was allowed and predicting no change gives 1.03", "least_change_taken_as_resolved": "0.65 eV"}}, "failed": {"barrier for electrons": "an error in a change of 1.63 eV, against a bar of 0.50 and 1.60 for predicting no change"}}, "known_limit": "Against 12 measured cases on GaN and SiC, ten of this method's conduction edges were within about 0.8 eV, as often high as low. MgO's was about 3 eV too low, and that of an oxide of Al and Ti 1.5 eV too high. So a change in the barrier for electrons between insulators was no better than predicting none.", "caveats": ["By our own rule, a cell is partly crystallised if its cations' strongest Bragg peak is over half a perfect crystal's. Glassy ones have 0.15 to 0.4 of it, and some lie between.", "The hybrid's gaps of these glasses can miss those of real films by about 2 eV either way. Silica's is 9.9 eV against a measured 8.9 (Afanas'ev and Stesmans, 2000), and MgO's barriers on GaN are 2.3 eV for holes and 0.1 for electrons, against a measured 1.2 and 2.8 (Supardan and colleagues, 2019)."], "against_photoemission": "This very pair wasn't compared. In the check's Ga₂O₃ on GaN, the insulator's conduction edge over the channel's valence edge is 0.38 eV below one group's measured value, and the barrier for holes is within 0.1 eV of one group's measured value. This design may miss by another amount.", "quench_ps": 14.1, "partly_crystallised": false, "strongest_bragg_peak_of_the_cations": 0.226, "barriers_ev": {"electrons": 0.774, "holes": 1.297}, "r2scan_gap_at_one_k_point_ev": 2.152, "largest_force_left_ev_angstrom": 0.104, "structure_from_learned_potential": {"lattice_angstrom": [[9.567, 5.524, 0.0], [-9.567, 5.524, 0.0], [0.0, 0.0, 46.119]], "sites_fractional": [["Ga", 0.0007, 0.4949, 0.6062], ["Ga", 0.1761, 0.8305, 0.6088], ["Ga", 0.003, 0.9954, 0.6078], ["Ga", 0.1587, 0.3221, 0.6124], ["Ga", 0.3391, 0.6696, 0.6121], ["Ga", 0.3376, 0.1685, 0.6085], ["Ga", 0.5011, 0.4978, 0.6084], ["Ga", 0.6734, 0.8296, 0.611], ["Ga", 0.5034, 0.0029, 0.6062], ["Ga", 0.669, 0.3295, 0.6067], ["Ga", 0.8341, 0.66, 0.6045], ["Ga", 0.8364, 0.1651, 0.609], ["N", 0.1723, 0.6623, 0.5946], ["N", 0.3345, 0.9999, 0.594], ["N", 0.1678, 0.165, 0.595], ["N", 0.3294, 0.4959, 0.5982], ["N", 0.505, 0.832, 0.5961], ["N", 0.5039, 0.3347, 0.5938], ["N", 0.666, 0.6642, 0.5936], ["N", 0.8343, 0.9967, 0.5953], ["N", 0.6715, 0.1652, 0.5934], ["N", 0.8351, 0.4939, 0.5924], ["N", 0.0068, 0.8294, 0.5946], ["N", 0.0015, 0.3283, 0.5943], ["Ga", 0.1681, 0.6663, 0.5524], ["Ga", 0.3329, 0.0001, 0.552], ["Ga", 0.167, 0.1673, 0.5527], ["Ga", 0.3316, 0.4992, 0.5538], ["Ga", 0.5006, 0.8321, 0.553], ["Ga", 0.5005, 0.3338, 0.552], ["Ga", 0.6657, 0.6666, 0.5518], ["Ga", 0.8327, 0.9993, 0.5528], ["Ga", 0.6679, 0.1669, 0.5516], ["Ga", 0.8335, 0.4987, 0.551], ["Ga", 0.0019, 0.8335, 0.5521], ["Ga", 0.0005, 0.3321, 0.5523], ["N", 0.0, 0.5, 0.5382], ["N", 0.1667, 0.8333, 0.5382], ["N", 0.0, 0.0, 0.5382], ["N", 0.1667, 0.3333, 0.5382], ["N", 0.3333, 0.6667, 0.5382], ["N", 0.3333, 0.1667, 0.5382], ["N", 0.5, 0.5, 0.5382], ["N", 0.6667, 0.8333, 0.5382], ["N", 0.5, 0.0, 0.5382], ["N", 0.6667, 0.3333, 0.5382], ["N", 0.8333, 0.6667, 0.5382], ["N", 0.8333, 0.1667, 0.5382], ["Ga", 0.0, 0.5, 0.4957], ["Ga", 0.1667, 0.8333, 0.4957], ["Ga", 0.0, 0.0, 0.4957], ["Ga", 0.1667, 0.3333, 0.4957], ["Ga", 0.3333, 0.6667, 0.4957], ["Ga", 0.3333, 0.1667, 0.4957], ["Ga", 0.5, 0.5, 0.4957], ["Ga", 0.6667, 0.8333, 0.4957], ["Ga", 0.5, 0.0, 0.4957], ["Ga", 0.6667, 0.3333, 0.4957], ["Ga", 0.8333, 0.6667, 0.4957], ["Ga", 0.8333, 0.1667, 0.4957], ["N", 0.1667, 0.6667, 0.4819], ["N", 0.3333, 1.0, 0.4819], ["N", 0.1667, 0.1667, 0.4819], ["N", 0.3333, 0.5, 0.4819], ["N", 0.5, 0.8333, 0.4819], ["N", 0.5, 0.3333, 0.4819], ["N", 0.6667, 0.6667, 0.4819], ["N", 0.8333, 1.0, 0.4819], ["N", 0.6667, 0.1667, 0.4819], ["N", 0.8333, 0.5, 0.4819], ["N", 0.0, 0.8333, 0.4819], ["N", 1.0, 0.3333, 0.4819], ["Ga", 0.1667, 0.6667, 0.4394], ["Ga", 0.3333, 1.0, 0.4394], ["Ga", 0.1667, 0.1667, 0.4394], ["Ga", 0.3333, 0.5, 0.4394], ["Ga", 0.5, 0.8333, 0.4394], ["Ga", 0.5, 0.3333, 0.4394], ["Ga", 0.6667, 0.6667, 0.4394], ["Ga", 0.8333, 1.0, 0.4394], ["Ga", 0.6667, 0.1667, 0.4394], ["Ga", 0.8333, 0.5, 0.4394], ["Ga", 0.0, 0.8333, 0.4394], ["Ga", 1.0, 0.3333, 0.4394], ["N", 0.0, 0.5, 0.4256], ["N", 0.1667, 0.8333, 0.4256], ["N", 0.0, 0.0, 0.4256], ["N", 0.1667, 0.3333, 0.4256], ["N", 0.3333, 0.6667, 0.4256], ["N", 0.3333, 0.1667, 0.4256], ["N", 0.5, 0.5, 0.4256], ["N", 0.6667, 0.8333, 0.4256], ["N", 0.5, 0.0, 0.4256], ["N", 0.6667, 0.3333, 0.4256], ["N", 0.8333, 0.6667, 0.4256], ["N", 0.8333, 0.1667, 0.4256], ["Ga", 0.0, 0.5, 0.3831], ["Ga", 0.1667, 0.8333, 0.3831], ["Ga", 0.0, 0.0, 0.3831], ["Ga", 0.1667, 0.3333, 0.3831], ["Ga", 0.3333, 0.6667, 0.3831], ["Ga", 0.3333, 0.1667, 0.3831], ["Ga", 0.5, 0.5, 0.3831], ["Ga", 0.6667, 0.8333, 0.3831], ["Ga", 0.5, 0.0, 0.3831], ["Ga", 0.6667, 0.3333, 0.3831], ["Ga", 0.8333, 0.6667, 0.3831], ["Ga", 0.8333, 0.1667, 0.3831], ["N", 0.1667, 0.6667, 0.3692], ["N", 0.3333, 1.0, 0.3692], ["N", 0.1667, 0.1667, 0.3692], ["N", 0.3333, 0.5, 0.3692], ["N", 0.5, 0.8333, 0.3692], ["N", 0.5, 0.3333, 0.3692], ["N", 0.6667, 0.6667, 0.3692], ["N", 0.8333, 1.0, 0.3692], ["N", 0.6667, 0.1667, 0.3692], ["N", 0.8333, 0.5, 0.3692], ["N", 0.0, 0.8333, 0.3692], ["N", 1.0, 0.3333, 0.3692], ["H", 0.3333, 1.0, 0.3471], ["H", 0.1667, 0.1667, 0.3471], ["H", 0.3333, 0.5, 0.3471], ["H", 0.5, 0.8333, 0.3471], ["H", 0.6667, 0.6667, 0.3471], ["H", 0.6667, 0.1667, 0.3471], ["H", 0.8333, 0.5, 0.3471], ["H", 0.0, 0.8333, 0.3471], ["H", 1.0, 0.3333, 0.3471], ["Ga", 0.9935, 0.4977, 0.0], ["Ga", 0.1644, 0.8354, 0.0005], ["Ga", 0.0034, 0.0022, 0.9997], ["Ga", 0.1605, 0.331, 0.9991], ["Ga", 0.3238, 0.6599, 0.9981], ["Ga", 0.3319, 0.1747, 0.9994], ["Ga", 0.4973, 0.5005, 0.0002], ["Ga", 0.6635, 0.8338, 0.0064], ["Ga", 0.4936, 0.0029, 0.9994], ["Ga", 0.66, 0.3309, 0.0001], ["Ga", 0.8377, 0.6713, 0.0016], ["Ga", 0.8276, 0.1682, 0.0008], ["N", 0.1616, 0.6656, 0.0135], ["N", 0.3308, 0.0056, 0.0137], ["N", 0.1643, 0.1687, 0.0145], ["N", 0.329, 0.498, 0.0133], ["N", 0.4934, 0.8315, 0.0122], ["N", 0.4975, 0.3357, 0.0149], ["N", 0.6671, 0.6689, 0.0142], ["N", 0.8327, 0.0011, 0.013], ["N", 0.6603, 0.1645, 0.0146], ["N", 0.8275, 0.498, 0.0141], ["N", 0.0014, 0.8385, 0.0155], ["N", 0.996, 0.3333, 0.0142], ["Ga", 0.1657, 0.6663, 0.0559], ["Ga", 0.3328, 0.0015, 0.056], ["Ga", 0.1671, 0.1673, 0.0562], ["Ga", 0.3324, 0.4991, 0.0557], ["Ga", 0.497, 0.8329, 0.0564], ["Ga", 0.4995, 0.333, 0.0564], ["Ga", 0.6668, 0.6652, 0.0571], ["Ga", 0.8355, 0.0018, 0.0567], ["Ga", 0.6657, 0.1668, 0.0564], ["Ga", 0.8326, 0.499, 0.0562], ["Ga", 0.001, 0.8346, 0.0569], ["Ga", 0.0004, 0.3339, 0.0562], ["N", 0.0, 0.5, 0.0702], ["N", 0.1667, 0.8333, 0.0702], ["N", 0.0, 0.0, 0.0702], ["N", 0.1667, 0.3333, 0.0702], ["N", 0.3333, 0.6667, 0.0702], ["N", 0.3333, 0.1667, 0.0702], ["N", 0.5, 0.5, 0.0702], ["N", 0.6667, 0.8333, 0.0702], ["N", 0.5, 0.0, 0.0702], ["N", 0.6667, 0.3333, 0.0702], ["N", 0.8333, 0.6667, 0.0702], ["N", 0.8333, 0.1667, 0.0702], ["Ga", 0.0, 0.5, 0.1126], ["Ga", 0.1667, 0.8333, 0.1126], ["Ga", 0.0, 0.0, 0.1126], ["Ga", 0.1667, 0.3333, 0.1126], ["Ga", 0.3333, 0.6667, 0.1126], ["Ga", 0.3333, 0.1667, 0.1126], ["Ga", 0.5, 0.5, 0.1126], ["Ga", 0.6667, 0.8333, 0.1126], ["Ga", 0.5, 0.0, 0.1126], ["Ga", 0.6667, 0.3333, 0.1126], ["Ga", 0.8333, 0.6667, 0.1126], ["Ga", 0.8333, 0.1667, 0.1126], ["N", 0.1667, 0.6667, 0.1265], ["N", 0.3333, 1.0, 0.1265], ["N", 0.1667, 0.1667, 0.1265], ["N", 0.3333, 0.5, 0.1265], ["N", 0.5, 0.8333, 0.1265], ["N", 0.5, 0.3333, 0.1265], ["N", 0.6667, 0.6667, 0.1265], ["N", 0.8333, 1.0, 0.1265], ["N", 0.6667, 0.1667, 0.1265], ["N", 0.8333, 0.5, 0.1265], ["N", 0.0, 0.8333, 0.1265], ["N", 1.0, 0.3333, 0.1265], ["Ga", 0.1667, 0.6667, 0.1689], ["Ga", 0.3333, 1.0, 0.1689], ["Ga", 0.1667, 0.1667, 0.1689], ["Ga", 0.3333, 0.5, 0.1689], ["Ga", 0.5, 0.8333, 0.1689], ["Ga", 0.5, 0.3333, 0.1689], ["Ga", 0.6667, 0.6667, 0.1689], ["Ga", 0.8333, 1.0, 0.1689], ["Ga", 0.6667, 0.1667, 0.1689], ["Ga", 0.8333, 0.5, 0.1689], ["Ga", 0.0, 0.8333, 0.1689], ["Ga", 1.0, 0.3333, 0.1689], ["N", 0.0, 0.5, 0.1828], ["N", 0.1667, 0.8333, 0.1828], ["N", 0.0, 0.0, 0.1828], ["N", 0.1667, 0.3333, 0.1828], ["N", 0.3333, 0.6667, 0.1828], ["N", 0.3333, 0.1667, 0.1828], ["N", 0.5, 0.5, 0.1828], ["N", 0.6667, 0.8333, 0.1828], ["N", 0.5, 0.0, 0.1828], ["N", 0.6667, 0.3333, 0.1828], ["N", 0.8333, 0.6667, 0.1828], ["N", 0.8333, 0.1667, 0.1828], ["Ga", 0.0, 0.5, 0.2253], ["Ga", 0.1667, 0.8333, 0.2253], ["Ga", 0.0, 0.0, 0.2253], ["Ga", 0.1667, 0.3333, 0.2253], ["Ga", 0.3333, 0.6667, 0.2253], ["Ga", 0.3333, 0.1667, 0.2253], ["Ga", 0.5, 0.5, 0.2253], ["Ga", 0.6667, 0.8333, 0.2253], ["Ga", 0.5, 0.0, 0.2253], ["Ga", 0.6667, 0.3333, 0.2253], ["Ga", 0.8333, 0.6667, 0.2253], ["Ga", 0.8333, 0.1667, 0.2253], ["N", 0.1667, 0.6667, 0.2391], ["N", 0.3333, 1.0, 0.2391], ["N", 0.1667, 0.1667, 0.2391], ["N", 0.3333, 0.5, 0.2391], ["N", 0.5, 0.8333, 0.2391], ["N", 0.5, 0.3333, 0.2391], ["N", 0.6667, 0.6667, 0.2391], ["N", 0.8333, 1.0, 0.2391], ["N", 0.6667, 0.1667, 0.2391], ["N", 0.8333, 0.5, 0.2391], ["N", 0.0, 0.8333, 0.2391], ["N", 1.0, 0.3333, 0.2391], ["H", 0.3333, 1.0, 0.2613], ["H", 0.1667, 0.1667, 0.2613], ["H", 0.3333, 0.5, 0.2613], ["H", 0.5, 0.8333, 0.2613], ["H", 0.6667, 0.6667, 0.2613], ["H", 0.6667, 0.1667, 0.2613], ["H", 0.8333, 0.5, 0.2613], ["H", 0.0, 0.8333, 0.2613], ["H", 1.0, 0.3333, 0.2613], ["O", 0.3226, 0.9412, 0.8535], ["Ga", 0.9615, 0.3016, 0.9399], ["Ti", 0.6121, 0.5251, 0.7197], ["O", 0.8776, 0.5449, 0.7994], ["O", 0.7338, 0.9621, 0.8101], ["O", 0.1698, 0.6993, 0.7555], ["O", 0.2983, 0.8789, 0.7014], ["Ti", 0.3205, 0.943, 0.9304], ["O", 0.538, 0.3642, 0.6958], ["O", 0.4672, 0.5335, 0.8518], ["O", 0.3004, 0.3701, 0.7017], ["O", 0.482, 0.0076, 0.9594], ["O", 0.2767, 0.7819, 0.9125], ["O", 0.3237, 0.3741, 0.8016], ["O", 0.8609, 0.743, 0.8506], ["O", 0.5894, 0.9901, 0.6919], ["Ti", 0.1315, 0.3045, 0.813], ["Ga", 0.4073, 0.3181, 0.7734], ["O", 0.37, 0.5904, 0.9006], ["Ga", 0.0779, 0.6504, 0.6685], ["O", 0.5121, 0.5024, 0.6497], ["Ga", 0.0643, 0.2978, 0.8841], ["Ga", 0.4323, 0.628, 0.7477], ["O", 0.9854, 0.9681, 0.647], ["O", 0.3316, 0.2275, 0.9601], ["O", 0.5173, 0.258, 0.789], ["O", 0.5106, 0.0296, 0.6456], ["Ga", 0.6373, 0.9742, 0.7285], ["O", 0.2386, 0.4868, 0.7443], ["Ga", 0.8917, 0.5578, 0.9399], ["O", 0.8212, 0.6337, 0.6433], ["O", 0.8329, 0.1788, 0.6493], ["O", 0.0843, 0.527, 0.6962], ["O", 0.9679, 0.9433, 0.7763], ["Ga", 0.7683, 0.3184, 0.7309], ["Ga", 0.983, 0.3416, 0.6725], ["O", 0.0134, 0.7638, 0.6823], ["O", 0.654, 0.5537, 0.8067], ["Ga", 0.0291, 0.8537, 0.9382], ["O", 0.8973, 0.8602, 0.9116], ["O", 0.7714, 0.2681, 0.9137], ["O", 0.6504, 0.1387, 0.747], ["Ga", 0.542, 0.8479, 0.8119], ["O", 0.6274, 0.3143, 0.9608], ["O", 0.7629, 0.6889, 0.7472], ["O", 0.7355, 0.6217, 0.6917], ["Ga", 0.8876, 0.8693, 0.7361], ["O", 0.2534, 0.2008, 0.7511], ["O", 0.2941, 0.6251, 0.9596], ["Ga", 0.3203, 0.8479, 0.741], ["O", 0.5211, 0.6365, 0.7097], ["O", 0.2187, 0.2741, 0.9037], ["O", 0.1141, 0.2899, 0.9603], ["O", 0.8964, 0.6961, 0.9643], ["Ga", 0.8585, 0.7929, 0.6675], ["O", 0.6891, 0.8002, 0.6512], ["Ga", 0.511, 0.6879, 0.8753], ["O", 0.185, 0.3317, 0.8527], ["O", 0.8005, 0.2952, 0.6939], ["Ga", 0.9217, 0.4034, 0.7923], ["O", 0.8959, 0.9261, 0.698], ["Ti", 0.586, 0.1422, 0.7851], ["Ti", 0.6441, 0.0999, 0.933], ["Ga", 0.482, 0.542, 0.8124], ["O", 0.7813, 0.9706, 0.7474], ["O", 0.0765, 0.8949, 0.7358], ["O", 0.0978, 0.0018, 0.8616], ["Ga", 0.7709, 0.3077, 0.8749], ["O", 0.9861, 0.6955, 0.9124], ["O", 0.5274, 0.5195, 0.9614], ["Ga", 0.8287, 0.9792, 0.9058], ["O", 0.4882, 0.0475, 0.9061], ["O", 0.9771, 0.1154, 0.8222], ["O", 0.9662, 0.1603, 0.9142], ["O", 0.0413, 0.2243, 0.7723], ["Ga", 0.3554, 0.2685, 0.679], ["O", 0.1064, 0.2801, 0.6519], ["Ga", 0.6719, 0.1604, 0.6668], ["Ti", 0.1757, 0.3034, 0.7289], ["Ti", 0.555, 0.4041, 0.9391], ["O", 0.0023, 0.489, 0.6462], ["O", 0.0197, 0.2311, 0.7048], ["O", 0.1893, 0.1022, 0.6934], ["Ti", 0.1874, 0.017, 0.7655], ["O", 0.6705, 0.3247, 0.6471], ["O", 0.3428, 0.0075, 0.7577], ["Ga", 0.4872, 0.9798, 0.8684], ["O", 0.9152, 0.2817, 0.8603], ["Ga", 0.1043, 0.5423, 0.7356], ["O", 0.2218, 0.8014, 0.6469], ["O", 0.7295, 0.5238, 0.9212], ["Ga", 0.7929, 0.5701, 0.8326], ["O", 0.2082, 0.0399, 0.8044], ["O", 0.5073, 0.8267, 0.8533], ["O", 0.8111, 0.9821, 0.8658], ["Ga", 0.7989, 0.1132, 0.8389], ["O", 0.669, 0.9604, 0.9215], ["O", 0.1854, 0.8519, 0.9612], ["Ti", 0.175, 0.1719, 0.9377], ["O", 0.6952, 0.4283, 0.7437], ["O", 0.0804, 0.4311, 0.8097], ["Ga", 0.1535, 0.9223, 0.6985], ["Ga", 0.9291, 0.9394, 0.8462], ["O", 0.0806, 0.4376, 0.911], ["O", 0.4729, 0.6806, 0.7923], ["Ga", 0.5271, 0.6637, 0.6692], ["Ga", 0.4039, 0.8769, 0.669], ["O", 0.8028, 0.1687, 0.9616], ["Ti", 0.2555, 0.0498, 0.8428], ["O", 0.9638, 0.4649, 0.9598], ["O", 0.6638, 0.6981, 0.8917], ["O", 0.0323, 0.0068, 0.9601], ["Ti", 0.3632, 0.3563, 0.8744], ["O", 0.3948, 0.7068, 0.6544], ["O", 0.493, 0.9759, 0.8014], ["O", 0.4714, 0.8166, 0.7428], ["O", 0.2053, 0.0149, 0.9207], ["O", 0.7769, 0.4734, 0.8653], ["Ga", 0.756, 0.5618, 0.7731], ["Ga", 0.0305, 0.1027, 0.6762], ["Ti", 0.2473, 0.6073, 0.9222], ["O", 0.3782, 0.2331, 0.8525], ["O", 0.4769, 0.3638, 0.9031], ["O", 0.7709, 0.2294, 0.802], ["O", 0.3533, 0.183, 0.6469], ["O", 0.494, 0.4924, 0.7553], ["Ti", 0.8132, 0.679, 0.8929], ["Ga", 0.667, 0.4769, 0.6622], ["O", 0.9348, 0.4077, 0.7521], ["Ti", 0.8945, 0.0523, 0.7814], ["O", 0.65, 0.133, 0.8557]]}, "structure_after_r2scan": {"lattice_angstrom": [[9.567, 5.524, 0.0], [-9.567, 5.524, 0.0], [0.0, 0.0, 46.119]], "sites_fractional": [["Ga", 0.0005, 0.4954, 0.6061], ["Ga", 0.1748, 0.8307, 0.6088], ["Ga", 0.0022, 0.9958, 0.6079], ["Ga", 0.158, 0.3223, 0.6123], ["Ga", 0.3387, 0.6702, 0.6119], ["Ga", 0.3371, 0.1692, 0.6084], ["Ga", 0.5003, 0.4982, 0.6083], ["Ga", 0.6725, 0.8301, 0.6107], ["Ga", 0.5028, 0.0031, 0.6061], ["Ga", 0.6684, 0.3302, 0.6069], ["Ga", 0.8334, 0.6603, 0.6046], ["Ga", 0.8353, 0.1656, 0.6089], ["N", 0.1721, 0.6632, 0.5945], ["N", 0.3338, 0.0002, 0.5941], ["N", 0.167, 0.1651, 0.595], ["N", 0.3287, 0.4963, 0.5981], ["N", 0.5045, 0.8326, 0.596], ["N", 0.5037, 0.3355, 0.5937], ["N", 0.6657, 0.6648, 0.5935], ["N", 0.834, 0.9975, 0.5953], ["N", 0.6706, 0.166, 0.5934], ["N", 0.8348, 0.4944, 0.5925], ["N", 0.0057, 0.8296, 0.5946], ["N", 0.0009, 0.3287, 0.5942], ["Ga", 0.1681, 0.6665, 0.5523], ["Ga", 0.3328, 0.0002, 0.552], ["Ga", 0.1668, 0.1673, 0.5527], ["Ga", 0.3315, 0.4993, 0.5538], ["Ga", 0.5007, 0.8324, 0.553], ["Ga", 0.5006, 0.334, 0.5519], ["Ga", 0.6658, 0.6667, 0.5518], ["Ga", 0.8327, 0.9995, 0.5528], ["Ga", 0.6679, 0.167, 0.5517], ["Ga", 0.8333, 0.4988, 0.5511], ["Ga", 0.0018, 0.8335, 0.5521], ["Ga", 0.0004, 0.3322, 0.5523], ["N", 0.0, 0.5, 0.5382], ["N", 0.1667, 0.8333, 0.5382], ["N", 0.0, 0.0, 0.5382], ["N", 0.1667, 0.3333, 0.5382], ["N", 0.3333, 0.6667, 0.5382], ["N", 0.3333, 0.1667, 0.5382], ["N", 0.5, 0.5, 0.5382], ["N", 0.6667, 0.8333, 0.5382], ["N", 0.5, 0.0, 0.5382], ["N", 0.6667, 0.3333, 0.5382], ["N", 0.8333, 0.6667, 0.5382], ["N", 0.8333, 0.1667, 0.5382], ["Ga", 0.0, 0.5, 0.4957], ["Ga", 0.1667, 0.8333, 0.4957], ["Ga", 0.0, 0.0, 0.4957], ["Ga", 0.1667, 0.3333, 0.4957], ["Ga", 0.3333, 0.6667, 0.4957], ["Ga", 0.3333, 0.1667, 0.4957], ["Ga", 0.5, 0.5, 0.4957], ["Ga", 0.6667, 0.8333, 0.4957], ["Ga", 0.5, 0.0, 0.4957], ["Ga", 0.6667, 0.3333, 0.4957], ["Ga", 0.8333, 0.6667, 0.4957], ["Ga", 0.8333, 0.1667, 0.4957], ["N", 0.1667, 0.6667, 0.4819], ["N", 0.3333, 1.0, 0.4819], ["N", 0.1667, 0.1667, 0.4819], ["N", 0.3333, 0.5, 0.4819], ["N", 0.5, 0.8333, 0.4819], ["N", 0.5, 0.3333, 0.4819], ["N", 0.6667, 0.6667, 0.4819], ["N", 0.8333, 1.0, 0.4819], ["N", 0.6667, 0.1667, 0.4819], ["N", 0.8333, 0.5, 0.4819], ["N", 0.0, 0.8333, 0.4819], ["N", 1.0, 0.3333, 0.4819], ["Ga", 0.1667, 0.6667, 0.4394], ["Ga", 0.3333, 1.0, 0.4394], ["Ga", 0.1667, 0.1667, 0.4394], ["Ga", 0.3333, 0.5, 0.4394], ["Ga", 0.5, 0.8333, 0.4394], ["Ga", 0.5, 0.3333, 0.4394], ["Ga", 0.6667, 0.6667, 0.4394], ["Ga", 0.8333, 1.0, 0.4394], ["Ga", 0.6667, 0.1667, 0.4394], ["Ga", 0.8333, 0.5, 0.4394], ["Ga", 0.0, 0.8333, 0.4394], ["Ga", 1.0, 0.3333, 0.4394], ["N", 0.0, 0.5, 0.4256], ["N", 0.1667, 0.8333, 0.4256], ["N", 0.0, 0.0, 0.4256], ["N", 0.1667, 0.3333, 0.4256], ["N", 0.3333, 0.6667, 0.4256], ["N", 0.3333, 0.1667, 0.4256], ["N", 0.5, 0.5, 0.4256], ["N", 0.6667, 0.8333, 0.4256], ["N", 0.5, 0.0, 0.4256], ["N", 0.6667, 0.3333, 0.4256], ["N", 0.8333, 0.6667, 0.4256], ["N", 0.8333, 0.1667, 0.4256], ["Ga", 0.0, 0.5, 0.3831], ["Ga", 0.1667, 0.8333, 0.3831], ["Ga", 0.0, 0.0, 0.3831], ["Ga", 0.1667, 0.3333, 0.3831], ["Ga", 0.3333, 0.6667, 0.3831], ["Ga", 0.3333, 0.1667, 0.3831], ["Ga", 0.5, 0.5, 0.3831], ["Ga", 0.6667, 0.8333, 0.3831], ["Ga", 0.5, 0.0, 0.3831], ["Ga", 0.6667, 0.3333, 0.3831], ["Ga", 0.8333, 0.6667, 0.3831], ["Ga", 0.8333, 0.1667, 0.3831], ["N", 0.1667, 0.6667, 0.3692], ["N", 0.3333, 1.0, 0.3692], ["N", 0.1667, 0.1667, 0.3692], ["N", 0.3333, 0.5, 0.3692], ["N", 0.5, 0.8333, 0.3692], ["N", 0.5, 0.3333, 0.3692], ["N", 0.6667, 0.6667, 0.3692], ["N", 0.8333, 1.0, 0.3692], ["N", 0.6667, 0.1667, 0.3692], ["N", 0.8333, 0.5, 0.3692], ["N", 0.0, 0.8333, 0.3692], ["N", 1.0, 0.3333, 0.3692], ["H", 0.3333, 1.0, 0.3471], ["H", 0.1667, 0.1667, 0.3471], ["H", 0.3333, 0.5, 0.3471], ["H", 0.5, 0.8333, 0.3471], ["H", 0.6667, 0.6667, 0.3471], ["H", 0.6667, 0.1667, 0.3471], ["H", 0.8333, 0.5, 0.3471], ["H", 0.0, 0.8333, 0.3471], ["H", 1.0, 0.3333, 0.3471], ["Ga", 0.995, 0.4992, 0.9998], ["Ga", 0.1663, 0.837, 0.0001], ["Ga", 0.0053, 0.0038, 0.9995], ["Ga", 0.1619, 0.3322, 0.999], ["Ga", 0.3259, 0.6616, 0.998], ["Ga", 0.3334, 0.1763, 0.9992], ["Ga", 0.5, 0.502, 0.9999], ["Ga", 0.665, 0.8349, 0.0063], ["Ga", 0.495, 0.0041, 0.9992], ["Ga", 0.661, 0.3314, 0.9995], ["Ga", 0.8394, 0.6728, 0.0012], ["Ga", 0.829, 0.1696, 0.0005], ["N", 0.1634, 0.667, 0.0133], ["N", 0.3324, 0.0071, 0.0136], ["N", 0.1661, 0.1703, 0.0144], ["N", 0.3311, 0.4993, 0.013], ["N", 0.4949, 0.8331, 0.0122], ["N", 0.4994, 0.337, 0.0146], ["N", 0.6689, 0.6701, 0.0142], ["N", 0.8344, 0.0026, 0.0129], ["N", 0.6618, 0.1658, 0.0143], ["N", 0.8287, 0.4991, 0.0137], ["N", 0.0031, 0.8398, 0.0153], ["N", 0.9973, 0.3346, 0.014], ["Ga", 0.1658, 0.6665, 0.0557], ["Ga", 0.333, 0.0017, 0.0558], ["Ga", 0.1673, 0.1675, 0.0561], ["Ga", 0.3325, 0.4992, 0.0555], ["Ga", 0.4971, 0.8332, 0.0563], ["Ga", 0.4997, 0.3331, 0.0562], ["Ga", 0.667, 0.6653, 0.0569], ["Ga", 0.8358, 0.0021, 0.0565], ["Ga", 0.6657, 0.1669, 0.0562], ["Ga", 0.8325, 0.4991, 0.056], ["Ga", 0.0011, 0.8347, 0.0567], ["Ga", 0.0005, 0.3341, 0.0561], ["N", 0.0, 0.5, 0.0702], ["N", 0.1667, 0.8333, 0.0702], ["N", 0.0, 0.0, 0.0702], ["N", 0.1667, 0.3333, 0.0702], ["N", 0.3333, 0.6667, 0.0702], ["N", 0.3333, 0.1667, 0.0702], ["N", 0.5, 0.5, 0.0702], ["N", 0.6667, 0.8333, 0.0702], ["N", 0.5, 0.0, 0.0702], ["N", 0.6667, 0.3333, 0.0702], ["N", 0.8333, 0.6667, 0.0702], ["N", 0.8333, 0.1667, 0.0702], ["Ga", 0.0, 0.5, 0.1126], ["Ga", 0.1667, 0.8333, 0.1126], ["Ga", 0.0, 0.0, 0.1126], ["Ga", 0.1667, 0.3333, 0.1126], ["Ga", 0.3333, 0.6667, 0.1126], ["Ga", 0.3333, 0.1667, 0.1126], ["Ga", 0.5, 0.5, 0.1126], ["Ga", 0.6667, 0.8333, 0.1126], ["Ga", 0.5, 0.0, 0.1126], ["Ga", 0.6667, 0.3333, 0.1126], ["Ga", 0.8333, 0.6667, 0.1126], ["Ga", 0.8333, 0.1667, 0.1126], ["N", 0.1667, 0.6667, 0.1265], ["N", 0.3333, 1.0, 0.1265], ["N", 0.1667, 0.1667, 0.1265], ["N", 0.3333, 0.5, 0.1265], ["N", 0.5, 0.8333, 0.1265], ["N", 0.5, 0.3333, 0.1265], ["N", 0.6667, 0.6667, 0.1265], ["N", 0.8333, 1.0, 0.1265], ["N", 0.6667, 0.1667, 0.1265], ["N", 0.8333, 0.5, 0.1265], ["N", 0.0, 0.8333, 0.1265], ["N", 1.0, 0.3333, 0.1265], ["Ga", 0.1667, 0.6667, 0.1689], ["Ga", 0.3333, 1.0, 0.1689], ["Ga", 0.1667, 0.1667, 0.1689], ["Ga", 0.3333, 0.5, 0.1689], ["Ga", 0.5, 0.8333, 0.1689], ["Ga", 0.5, 0.3333, 0.1689], ["Ga", 0.6667, 0.6667, 0.1689], ["Ga", 0.8333, 1.0, 0.1689], ["Ga", 0.6667, 0.1667, 0.1689], ["Ga", 0.8333, 0.5, 0.1689], ["Ga", 0.0, 0.8333, 0.1689], ["Ga", 1.0, 0.3333, 0.1689], ["N", 0.0, 0.5, 0.1828], ["N", 0.1667, 0.8333, 0.1828], ["N", 0.0, 0.0, 0.1828], ["N", 0.1667, 0.3333, 0.1828], ["N", 0.3333, 0.6667, 0.1828], ["N", 0.3333, 0.1667, 0.1828], ["N", 0.5, 0.5, 0.1828], ["N", 0.6667, 0.8333, 0.1828], ["N", 0.5, 0.0, 0.1828], ["N", 0.6667, 0.3333, 0.1828], ["N", 0.8333, 0.6667, 0.1828], ["N", 0.8333, 0.1667, 0.1828], ["Ga", 0.0, 0.5, 0.2253], ["Ga", 0.1667, 0.8333, 0.2253], ["Ga", 0.0, 0.0, 0.2253], ["Ga", 0.1667, 0.3333, 0.2253], ["Ga", 0.3333, 0.6667, 0.2253], ["Ga", 0.3333, 0.1667, 0.2253], ["Ga", 0.5, 0.5, 0.2253], ["Ga", 0.6667, 0.8333, 0.2253], ["Ga", 0.5, 0.0, 0.2253], ["Ga", 0.6667, 0.3333, 0.2253], ["Ga", 0.8333, 0.6667, 0.2253], ["Ga", 0.8333, 0.1667, 0.2253], ["N", 0.1667, 0.6667, 0.2391], ["N", 0.3333, 1.0, 0.2391], ["N", 0.1667, 0.1667, 0.2391], ["N", 0.3333, 0.5, 0.2391], ["N", 0.5, 0.8333, 0.2391], ["N", 0.5, 0.3333, 0.2391], ["N", 0.6667, 0.6667, 0.2391], ["N", 0.8333, 1.0, 0.2391], ["N", 0.6667, 0.1667, 0.2391], ["N", 0.8333, 0.5, 0.2391], ["N", 0.0, 0.8333, 0.2391], ["N", 1.0, 0.3333, 0.2391], ["H", 0.3333, 1.0, 0.2613], ["H", 0.1667, 0.1667, 0.2613], ["H", 0.3333, 0.5, 0.2613], ["H", 0.5, 0.8333, 0.2613], ["H", 0.6667, 0.6667, 0.2613], ["H", 0.6667, 0.1667, 0.2613], ["H", 0.8333, 0.5, 0.2613], ["H", 0.0, 0.8333, 0.2613], ["H", 1.0, 0.3333, 0.2613], ["O", 0.3296, 0.9536, 0.8529], ["Ga", 0.9673, 0.3074, 0.9399], ["Ti", 0.6116, 0.5296, 0.7201], ["O", 0.8835, 0.5554, 0.7989], ["O", 0.7336, 0.9728, 0.8101], ["O", 0.1659, 0.7043, 0.755], ["O", 0.297, 0.8813, 0.7016], ["Ti", 0.325, 0.9491, 0.9305], ["O", 0.5376, 0.367, 0.6961], ["O", 0.4709, 0.5421, 0.8513], ["O", 0.2999, 0.3722, 0.7013], ["O", 0.4843, 0.0113, 0.9592], ["O", 0.2848, 0.7899, 0.9119], ["O", 0.3259, 0.3818, 0.8014], ["O", 0.8708, 0.753, 0.8508], ["O", 0.5877, 0.9952, 0.6924], ["Ti", 0.134, 0.3113, 0.8129], ["Ga", 0.406, 0.3216, 0.7732], ["O", 0.3748, 0.5959, 0.9001], ["Ga", 0.0738, 0.6511, 0.6685], ["O", 0.5118, 0.5061, 0.6494], ["Ga", 0.0703, 0.3056, 0.8841], ["Ga", 0.4335, 0.6345, 0.7476], ["O", 0.9848, 0.9688, 0.6471], ["O", 0.3355, 0.2304, 0.9601], ["O", 0.5211, 0.267, 0.7882], ["O", 0.5091, 0.0299, 0.6455], ["Ga", 0.6365, 0.9815, 0.7291], ["O", 0.2396, 0.4933, 0.7439], ["Ga", 0.8986, 0.564, 0.9394], ["O", 0.8204, 0.6345, 0.6435], ["O", 0.8302, 0.1814, 0.6491], ["O", 0.0832, 0.5296, 0.6961], ["O", 0.9656, 0.9469, 0.7766], ["Ga", 0.7701, 0.3242, 0.731], ["Ga", 0.9813, 0.3428, 0.6724], ["O", 0.0093, 0.7637, 0.6829], ["O", 0.6603, 0.5653, 0.8067], ["Ga", 0.0321, 0.8599, 0.9381], ["O", 0.8989, 0.8657, 0.9117], ["O", 0.7773, 0.277, 0.9134], ["O", 0.6503, 0.146, 0.7474], ["Ga", 0.5415, 0.8562, 0.8119], ["O", 0.6294, 0.3117, 0.96], ["O", 0.7602, 0.6947, 0.7468], ["O", 0.729, 0.6263, 0.6911], ["Ga", 0.8837, 0.8757, 0.7361], ["O", 0.2526, 0.206, 0.7507], ["O", 0.3009, 0.6324, 0.9592], ["Ga", 0.3195, 0.8527, 0.7413], ["O", 0.5193, 0.6412, 0.7098], ["O", 0.2233, 0.2814, 0.9038], ["O", 0.1186, 0.2944, 0.9601], ["O", 0.8981, 0.6991, 0.9638], ["Ga", 0.8562, 0.7946, 0.6676], ["O", 0.688, 0.8016, 0.6507], ["Ga", 0.5166, 0.6968, 0.875], ["O", 0.1905, 0.3402, 0.8529], ["O", 0.8007, 0.2979, 0.694], ["Ga", 0.9275, 0.4136, 0.7924], ["O", 0.8924, 0.9297, 0.6978], ["Ti", 0.5935, 0.1538, 0.7858], ["Ti", 0.6485, 0.1116, 0.933], ["Ga", 0.4858, 0.5494, 0.8119], ["O", 0.7826, 0.9792, 0.7476], ["O", 0.0719, 0.9018, 0.7357], ["O", 0.1075, 0.0167, 0.8624], ["Ga", 0.7781, 0.3176, 0.8746], ["O", 0.9915, 0.7035, 0.9119], ["O", 0.5357, 0.5229, 0.9612], ["Ga", 0.8309, 0.9854, 0.9062], ["O", 0.4913, 0.0602, 0.9063], ["O", 0.9794, 0.1206, 0.8227], ["O", 0.9705, 0.1667, 0.9138], ["O", 0.043, 0.2295, 0.7734], ["Ga", 0.3551, 0.2672, 0.6798], ["O", 0.1026, 0.2794, 0.6516], ["Ga", 0.6701, 0.1624, 0.667], ["Ti", 0.1764, 0.3099, 0.7287], ["Ti", 0.5626, 0.4087, 0.9385], ["O", 0.0019, 0.4906, 0.646], ["O", 0.0201, 0.2338, 0.7048], ["O", 0.1885, 0.102, 0.6928], ["Ti", 0.1835, 0.0219, 0.7656], ["O", 0.6688, 0.3261, 0.6472], ["O", 0.3357, 0.0108, 0.7572], ["Ga", 0.4914, 0.9903, 0.8689], ["O", 0.9213, 0.2892, 0.8604], ["Ga", 0.1042, 0.5469, 0.7354], ["O", 0.2179, 0.8031, 0.6471], ["O", 0.7356, 0.5255, 0.9205], ["Ga", 0.8004, 0.5809, 0.8323], ["O", 0.2108, 0.055, 0.8046], ["O", 0.5106, 0.8362, 0.8536], ["O", 0.8145, 0.9855, 0.8661], ["Ga", 0.8031, 0.1173, 0.8402], ["O", 0.6702, 0.9709, 0.9203], ["O", 0.1866, 0.8558, 0.9609], ["Ti", 0.1808, 0.1775, 0.9374], ["O", 0.7018, 0.4391, 0.7431], ["O", 0.0867, 0.4405, 0.8094], ["Ga", 0.1505, 0.922, 0.6989], ["Ga", 0.9383, 0.9487, 0.8471], ["O", 0.087, 0.4454, 0.911], ["O", 0.4767, 0.6892, 0.7922], ["Ga", 0.5262, 0.6663, 0.6693], ["Ga", 0.4015, 0.8785, 0.6691], ["O", 0.8073, 0.1734, 0.9613], ["Ti", 0.2625, 0.063, 0.8425], ["O", 0.9681, 0.4694, 0.9596], ["O", 0.6676, 0.7018, 0.8911], ["O", 0.0354, 0.0114, 0.96], ["Ti", 0.3678, 0.3663, 0.8741], ["O", 0.3946, 0.7099, 0.6541], ["O", 0.4934, 0.9834, 0.8003], ["O", 0.471, 0.8226, 0.7429], ["O", 0.2091, 0.021, 0.9207], ["O", 0.7855, 0.484, 0.865], ["Ga", 0.7598, 0.5705, 0.7729], ["Ga", 0.029, 0.1038, 0.6764], ["Ti", 0.2538, 0.6148, 0.9219], ["O", 0.3864, 0.2467, 0.8517], ["O", 0.4809, 0.3714, 0.9031], ["O", 0.7754, 0.2415, 0.8022], ["O", 0.3553, 0.1907, 0.6466], ["O", 0.4923, 0.4967, 0.755], ["Ti", 0.8179, 0.6843, 0.8927], ["Ga", 0.6641, 0.4781, 0.6624], ["O", 0.9367, 0.4117, 0.7521], ["Ti", 0.8944, 0.0576, 0.7823], ["O", 0.6556, 0.1416, 0.8561]]}, "definitions": "The barrier for holes is the channel's valence edge less the insulator's, and that for electrons is the insulator's conduction edge less the channel's. By our own rule, the glass's valence edge passes over one filled level for every 20 anions, which in oxides usually puts it 0.2 to 0.7 eV under the highest, and with nitrogen can put it further. Its conduction edge passes over up to as many empty levels that are spread over fewer than ten atoms.", "run_times": ["r²SCAN and HSE06 on the channel's crystal (4 atoms): 11 s on 16 vCPUs (Intel Xeon).", "melt, quench and vibrations of the glass with PET-MAD, 6 runs (114 atoms): 1,312 to 3,942 s each on 4 vCPUs (AMD EPYC, Intel Xeon).", "r²SCAN relaxation of the glass in the DFT code, 6 runs (114 atoms): 257 to 960 s each on 16 vCPUs (AMD EPYC, Intel Xeon).", "levels of the glass in the DFT code, once with HSE06 and twice with dielectric-dependent PBE0, 6 runs (114 atoms): 387 to 901 s each on 16 vCPUs (AMD EPYC, Intel Xeon).", "melt and quench of the insulator on the channel with PET-MAD, 10 runs (299 atoms): 1,217 to 10,978 s each on 16 vCPUs (AMD EPYC).", "r²SCAN relaxation of the stack in the DFT code, 10 runs (389 atoms): 311 to 1,018 s each on 16 vCPUs (AMD EPYC, Intel Xeon)."]}